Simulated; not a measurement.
{"formula": "Tl2NpO4", "space_group": "I4/mmm", "property": "relaxed structure and formation energy", "method": {"name": "r²SCAN", "program": "dft", "known_error": "On compounds of Pa to Cm in our tests, with or without rVV10, it missed over 50 measured formation enthalpies by 0.07 to 0.08 eV per atom and 147 volumes by 2.2% on average."}, "notes": ["A learned potential took the relaxation's first steps, and DFT finished it. No distortion of lower symmetry was looked for, except any that an order of spins or orbitals brings, so the crystal may be unstable against one.", "The values with spin–orbit coupling rest on a further run, with no atom moved and the spins started along c. All the others leave it out. With Pa to Cm we haven't tested the coupling's effect on the formation energy against measurement, and it can differ much between functionals and between programs.", "The hull is built from a list of measured and predicted phases of these elements, in the same method. Most of those were relaxed by a learned potential and then loosely by DFT, which in a few left the potential's cell as it was.", "In our tests the cohesive energies of Th to Cm missed by up to 1 eV per atom.", "Without spin–orbit coupling, which lowers free atoms of Tl, Pb, Bi and Po, the cohesive energy is too high.", "A label such as O1 counts that element's sites, in the structure's order.", "The formation energy is relative to hcp Tl, α-Np and O₂ molecules.", "Our list of phases has no other structure of this formula, so none was compared.", "A partly filled 5f shell has several states in r²SCAN, and a calculation can end in one that is up to 0.1 eV per atom above the lowest, with another gap and another ranking of the magnetic orders.", "The moments on neptunium are the spins alone, without the orbital moment, which opposes the spin and is usually as large or larger. The real moments on neptunium, and their order, may be quite different, or they may vanish.", "Neptunium has no stable isotope, so this crystal is radioactive.", "Its gap is called direct or indirect in the zone of the magnetic cell, which is twice as large as the crystal's primitive cell and folds its bands. r²SCAN puts the filled 5f levels of neptunium too high and the empty ones too low, so the real gap may be much wider than r²SCAN's, as it was by 1.5 to 2 eV in our tests of three dioxides.", "With spin–orbit coupling a gap in r²SCAN is usually too narrow, so it needn't be nearer the real one than the gap without.", "r²SCAN can choose the wrong magnetic order, or give one to a crystal that really has none."], "values": {"formation_energy_eV_per_atom": -2.129, "energy_above_hull_meV_per_atom": 0, "cohesive_energy_eV_per_atom": 4.97, "band_gap_eV": 1.55, "gap_is_direct": true, "least_direct_gap_eV": 1.55, "density_g_per_cm3": 9.04, "volume_Å3_per_atom": 18.62, "magnetic_order": "antiferromagnetic", "kind_of_order_is_decided_in_this_method": true, "net_moment_μB_per_formula_unit": 0.0, "formation_energy_with_spin_orbit_eV_per_atom": -2.109, "band_gap_with_spin_orbit_eV": 1.06, "dimensions_of_bonding": 3, "is_polar": false, "nearest_neighbours_Å": {"Np–O": 1.89, "Tl–O": 2.97}, "neighbours": {"Tl": "9 O (1 at 2.97, 4 at 3.01 and 4 at 3.07 Å)", "Np": "6 O (2 at 1.89 and 4 at 2.16 Å, the nearest two 180° apart) [NpO₆ octahedron, uneven bonds]", "O1": "2 Np at 2.16 Å (180° apart) and 4 Tl at 3.01 Å", "O2": "1 Np at 1.89 Å and 5 Tl (1 at 2.97 and 4 at 3.07 Å)"}, "shortest_distances_of_other_pairs_Å": {"Tl–Np": 3.71}, "lowest_mixture_of_other_formulas": [{"formula": "Tl2Np2O7", "space_group": "Imma", "share_of_atoms": 0.524, "formation_energy_eV_per_atom": -2.484, "structure_is_by_analogy": true}, {"formula": "Tl4NpO5", "space_group": "I4/m", "share_of_atoms": 0.476, "formation_energy_eV_per_atom": -1.723, "structure_is_from": "Alexandria"}], "energy_above_that_mixture_meV_per_atom": -7}, "structure": {"cell": {"a": 4.329, "c": 13.913}, "sites": [["Tl", "4e", 0, 0, 0.3492], ["Np", "2a", 0, 0, 0], ["O", "4c", 0, 0.5, 0], ["O", "4e", 0, 0, 0.1358]], "relaxed_in": "r²SCAN", "before_relaxation": {"source": "a calculated one from the Alexandria database", "space_group": "I4/mmm", "cell": {"a": 4.352, "c": 14.257}, "sites": [["Tl", "4e", 0, 0, 0.3493], ["Np", "2a", 0, 0, 0], ["O", "4c", 0, 0.5, 0], ["O", "4e", 0, 0, 0.1345]]}}, "notes_on_the_results": {"notes": ["Through its 9 O, Tl shares faces with 5 Tl and 4 Np, edges with 4 Tl, and corners with 8 Tl and 1 Np. Through its 6 O, Np shares faces with 8 Tl, and corners with 2 Tl and 4 Np (Np–O–Np 180°).", "The relaxed crystal is itself among the listed phases, one built by analogy with a form of Tl₂UO₄."]}, "run_times": {"relaxation_and_ground_state": ["The learned potential PET-OMat, first guess at the structure, which DFT may not use (7 atoms): 13 s on 4 vCPUs (AMD EPYC).", "r²SCAN single point, 9 runs: from 4 s (7 atoms, 75 k-points, light settings) to 37 s (7 atoms, 64 k-points, spin-polarised) on 4 vCPUs (Intel Xeon), summing to 2.2 min.", "r²SCAN single point, 3 runs (14 atoms, spin-polarised, light settings): from 13 s (36 k-points) to 20 s (32 k-points) on 16 vCPUs (Intel Xeon), summing to 50 s.", "r²SCAN relaxation (7 atoms, 64 k-points, spin-polarised, 9 steps): 54 s on 4 vCPUs (Intel Xeon).", "r²SCAN relaxation, 2 runs (spin-polarised): 19 s (7 atoms, 288 k-points, 2 steps) and 51 s (14 atoms, 144 k-points, 5 steps) on 16 vCPUs.", "r²SCAN single point with band energies, 2 runs (14 atoms, 144 k-points, spin-polarised): 50 s (bands at 15 k-points) and 75 s (bands at 63 k-points) on 16 vCPUs (Intel Xeon).", "r²SCAN single point with band energies (14 atoms, 36 k-points, bands at 8 k-points, spin-polarised): 61 s on 4 vCPUs (Intel Xeon).", "r²SCAN+SOC single point with band energies, 2 runs (14 atoms, 36 k-points): 94 s (bands at 8 k-points) and 3.6 min (with a search for the band edges over many further k-points) on 16 vCPUs (Intel Xeon).", "Together these used 2.8 vCPU-hours."]}}